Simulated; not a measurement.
{"material": "ScSi on CdZnTe₂(110)", "family": "semiconductors under one contact", "design": {"semiconductor": "CdZnTe2", "face": "(110)", "contact": "ScSi"}, "name": "ScSi on CdZnTe₂(110)", "semiconductor": "CdZnTe2", "semiconductor_face": "(110)", "contact": "ScSi", "contact_structure": "CrB type", "contact_space_group": "Cmcm", "spin": "none, so any magnetic order is left out", "terminating_element": null, "segregated_element": null, "method": "Periodic cells of alternating semiconductor and contact, each with two interfaces and its own orientation of the contact, which takes the strain. The learned potential PET-MAD chose each cell's endings and arrangement. Our DFT code then relaxed all but the semiconductor's middle in r²SCAN (PAW, 480 eV). A barrier joins r²SCAN's Fermi level to the bulk's HSE06 band edges through the electrostatic potential in that middle, with spin–orbit coupling in the valence edge. It and the interface energy are means of the cell's two interfaces. The interface energy is against the bulk semiconductor and the strained contact, whose strain energy is the learned potential's, at the chemical potentials given, which are in the middle of any range that is left free, and against the pure element for any added atoms. That with no reservoir has each cell at the potentials that favour it least, of those that the two crystals allow with the difference between the two mixed elements held as given. A relaxation has settled once its forces are under 0.12 eV/Å and the next step promises under 0.03 eV, or once they are under 0.35 eV/Å and two steps have gained under 0.03 eV.", "check_against_measurements": {"summary": "The calculated electron barriers were compared with 84 published values, for cleanly laid metals and a few silicides on 16 semiconductors, and their difference between two semiconductors under one contact was 0.42 eV off (root mean square), or 0.38 eV without two partly finished cases. Diamond, SiC, GaN and ZnO were then set aside, as their barriers had been 0.6 to 1.2 eV off in separate checks of changing the contact, and on the other eleven it was 0.30 eV off, against 0.58 eV for predicting none, with barriers that were 0.16 eV too low on average, and nearly 0.4 eV on ZnS, ZnTe and CdTe. The difference between two contacts on one III–V crystal was worse than predicting none, and so was that between two nitrides or other such compounds on Si or Ge. On Ge, counting a later comparison, six of the seven contacts that were calculated under 0.35 eV measure 0.49 to 0.60. The ordered alloys, InAs, GaSb, AlSb, AlP, BP, BAs, BeTe, CdSe, the polar faces of CdS, compound contacts on any of these but Si and Ge, hole barriers, interface energies and the effect of changing the face are unchecked.", "properties": {"electron barrier": {"bar": "missed, with an error in a change of 0.42 eV, against a bar of 0.40 and 1.50 for predicting no change, once two partly finished cases are counted", "least_change_taken_as_resolved": "0.45 eV"}}, "failed": {"a barrier's change between two contacts on one III–V crystal": "an error in a change of 0.22 eV, against a bar of 0.40 and 0.17 for predicting no change", "a barrier's change between two nitrides or other such compounds on Si or Ge": "an error in a change of 0.36 eV, against a bar of 0.40 and 0.26 for predicting no change"}}, "notes": ["every interface is clean and at 0 K; the search lets the outer 3 to 4 Å of each crystal mix, which for a reactive metal can take up most or all of the contact, as that may be only 11 Å thick", "the search is short and can miss the lowest arrangement, and the barriers have no image lowering or band bending", "the k-mesh is shifted to leave out the zone's centre, so states at a band's very edge aren't sampled; a negative barrier means that the Fermi level lies in the band, and its size is rough", "VASP supplied the band edges' small steps from the k-mesh to the true extrema, and the spin–orbit shift", "the two mixed elements' chemical potentials differ as the energies of formation of CdTe and ZnTe do, or as nearly as the contact allows", "CdZnTe₂ is an ordered crystal, which stands for the alloy with equal parts", "a parent compound's calculated gap is 0.2 to 0.4 eV too narrow, so this crystal's is probably narrower than the real alloy's"], "caution": "Some of these results are doubtful; see the notes after them.", "electron_barrier_eV": 0.42, "hole_barrier_eV": 1.06, "hse06_band_gap_eV": 1.48, "interface_energy_J_per_m2": 0.01, "interface_energy_with_no_reservoir_J_per_m2": 1.14, "values_are": "means over the cells", "cells_without_a_result": 0, "barrier_standard_error_eV": 0.23, "barrier_standard_error_is": "from the difference between a cell's two interfaces", "chemical_potentials_against_the_elements_eV": {"Cd": -0.56, "Zn": -0.56, "Te": -0.56, "Sc": -0.89, "Si": -0.89}, "cells": [{"contact_face": "(010)", "contact_strains_percent": [-0.0, -2.5], "area_angstrom2": 85.5, "formula": "Cd18Sc36Si25Te40Zn16", "electron_barrier_eV": 0.48, "hole_barrier_eV": 1.0, "interface_energy_J_per_m2": -0.01, "rough_electron_barriers_at_the_semiconductors_upper_and_lower_faces_from_the_field_in_its_middle_eV": [0.77, 0.19], "k_mesh": [4, 2, 1], "largest_force_eV_per_angstrom": 0.033, "relaxation_settled": true, "thickest_mixed_layer_angstrom": 0.0, "contact_atoms": 61, "contact_atoms_over_3.6_angstrom_from_the_semiconductors": 39, "structure_from_the_learned_potential": {"lattice_angstrom": [[4.468, 6.376, 0.0], [-8.936, 6.376, 0.0], [5.345, 0.684, 41.186]], "species": ["Si", "Si", "Si", "Si", "Si", "Si", "Sc", "Sc", "Sc", "Sc", "Sc", "Sc", "Sc", "Sc", "Sc", "Sc", "Sc", "Sc", "Si", "Te", "Te", "Te", "Te", "Te", "Te", "Te", "Cd", "Cd", "Cd", "Zn", "Te", "Zn", "Te", "Zn", "Te", "Te", "Cd", "Te", "Cd", "Te", "Cd", "Zn", "Te", "Zn", "Te", "Zn", "Te", "Te", "Cd", "Te", "Cd", "Te", "Cd", "Zn", "Te", "Zn", "Te", "Zn", "Te", "Te", "Cd", "Te", "Cd", "Te", "Cd", "Zn", "Te", "Zn", "Te", "Zn", "Te", "Te", "Cd", "Te", "Cd", "Te", "Cd", "Zn", "Zn", "Zn", "Te", "Te", "Te", "Cd", "Cd", "Te", "Cd", "Te", "Te", "Te", "Te", "Zn", "Te", "Sc", "Sc", "Sc", "Sc", "Sc", "Sc", "Sc", "Sc", "Sc", "Sc", "Sc", "Sc", "Si", "Si", "Si", "Si", "Si", "Si", "Si", "Si", "Si", "Si", "Si", "Si", "Sc", "Sc", "Sc", "Sc", "Sc", "Sc", "Sc", "Sc", "Sc", "Sc", "Sc", "Sc", "Si", "Si", "Si", "Si", "Si", "Si"], "cartesian_positions_angstrom": [[0.895, 1.586, -16.73], [3.126, 4.766, -16.709], [-2.833, 8.999, -16.706], [-2.077, 3.693, -16.704], [0.164, 6.891, -16.688], [-5.047, 5.84, -16.686], [-3.204, 11.677, -16.155], [-0.211, 9.54, -16.116], [-5.451, 8.499, -16.089], [-2.439, 6.348, -16.084], [0.535, 4.229, -16.083], [2.767, 7.421, -16.068], [-1.964, 3.716, -14.019], [0.891, 1.52, -14.012], [0.221, 6.75, -13.97], [-2.875, 9.13, -13.972], [3.169, 4.817, -13.956], [-5.175, 5.818, -13.889], [-3.223, 11.697, -13.518], [-0.188, 9.481, -13.168], [-2.433, 6.367, -13.096], [-5.532, 8.552, -12.932], [2.803, 7.46, -12.887], [0.047, 5.022, -10.279], [-4.467, 11.448, -10.11], [-4.511, 5.123, -10.069], [-2.245, 3.589, -9.635], [2.267, 3.502, -9.603], [-2.244, 9.957, -9.486], [-4.478, 6.379, -7.786], [-2.206, 7.783, -7.803], [-8.978, 6.347, -7.82], [-6.733, 7.814, -7.794], [0.025, 6.289, -7.9], [2.208, 7.844, -7.852], [-4.468, 4.912, -5.585], [-2.234, 9.564, -5.585], [-4.468, 11.288, -5.585], [2.234, 3.188, -5.585], [0.0, 4.912, -5.585], [-2.234, 3.188, -5.585], [-4.468, 6.376, -3.351], [-2.234, 7.841, -3.351], [-8.936, 6.376, -3.351], [-6.702, 7.841, -3.351], [0.0, 6.376, -3.351], [2.234, 7.841, -3.351], [-4.468, 4.912, -1.117], [-2.234, 9.564, -1.117], [-4.468, 11.288, -1.117], [2.234, 3.188, -1.117], [0.0, 4.912, -1.117], [-2.234, 3.188, -1.117], [-4.468, 6.376, 1.117], [-2.234, 7.841, 1.117], [-8.936, 6.376, 1.117], [-6.702, 7.841, 1.117], [0.0, 6.376, 1.117], [2.234, 7.841, 1.117], [-4.468, 4.912, 3.351], [-2.234, 9.564, 3.351], [-4.468, 11.288, 3.351], [2.234, 3.188, 3.351], [0.0, 4.912, 3.351], [-2.234, 3.188, 3.351], [-4.468, 6.376, 5.585], [-2.234, 7.841, 5.585], [-8.936, 6.376, 5.585], [-6.702, 7.841, 5.585], [0.0, 6.376, 5.585], [2.234, 7.841, 5.585], [-4.46, 4.87, 7.745], [-2.273, 9.524, 7.884], [-4.483, 11.316, 7.843], [2.289, 3.134, 7.872], [0.003, 4.834, 7.743], [-2.243, 3.083, 7.882], [-0.092, 6.55, 9.728], [-4.247, 6.452, 9.87], [-0.065, 0.049, 10.08], [-6.642, 7.744, 10.12], [2.154, 7.885, 10.258], [-2.176, 8.029, 10.268], [-3.334, 4.341, 11.258], [-0.405, 4.601, 11.641], [-4.277, 11.065, 12.098], [2.048, 3.328, 12.12], [-4.926, 5.448, 14.223], [-1.95, 3.323, 14.234], [0.351, 6.509, 14.236], [-2.707, 8.586, 14.275], [-5.746, 10.797, 14.304], [-7.904, 7.582, 14.341], [-3.119, 11.283, 15.07], [0.682, 3.848, 15.201], [-0.095, 9.171, 15.231], [-5.312, 8.102, 15.239], [-2.299, 5.963, 15.248], [2.92, 7.08, 15.267], [-5.67, 10.771, 17.233], [0.295, 6.51, 17.301], [-4.92, 5.447, 17.297], [-2.698, 8.635, 17.297], [-1.946, 3.332, 17.315], [-7.904, 7.582, 17.329], [-3.063, 11.296, 17.866], [0.661, 3.862, 17.916], [-0.085, 9.167, 17.912], [-2.314, 5.984, 17.922], [-5.298, 8.106, 17.918], [2.892, 7.055, 17.936], [-0.824, 4.92, 19.504], [1.404, 8.109, 19.504], [-3.808, 7.044, 19.5], [-1.582, 10.238, 19.478], [-6.785, 9.176, 19.497], [-4.544, 12.349, 19.486], [-3.438, 4.387, 20.128], [-1.201, 7.578, 20.13], [-6.413, 6.513, 20.127], [-4.182, 9.702, 20.118], [-0.455, 2.26, 20.14], [1.784, 5.452, 20.132], [-0.829, 4.917, 22.27], [1.41, 8.105, 22.264], [-3.804, 7.041, 22.262], [-1.582, 10.239, 22.256], [-6.789, 9.172, 22.266], [-4.547, 12.354, 22.263], [-3.444, 4.379, 22.891], [-1.19, 7.585, 22.892], [-6.413, 6.519, 22.901], [-4.184, 9.701, 22.887], [-0.453, 2.254, 22.905], [1.78, 5.455, 22.905]]}, "structure_relaxed_in_r2scan": {"lattice_angstrom": [[4.468, 6.376, 0.0], [-8.936, 6.376, 0.0], [5.337, 0.691, 41.216]], "species": ["Si", "Si", "Si", "Si", "Si", "Si", "Sc", "Sc", "Sc", "Sc", "Sc", "Sc", "Sc", "Sc", "Sc", "Sc", "Sc", "Sc", "Si", "Te", "Te", "Te", "Te", "Te", "Te", "Te", "Cd", "Cd", "Cd", "Zn", "Te", "Zn", "Te", "Zn", "Te", "Te", "Cd", "Te", "Cd", "Te", "Cd", "Zn", "Te", "Zn", "Te", "Zn", "Te", "Te", "Cd", "Te", "Cd", "Te", "Cd", "Zn", "Te", "Zn", "Te", "Zn", "Te", "Te", "Cd", "Te", "Cd", "Te", "Cd", "Zn", "Te", "Zn", "Te", "Zn", "Te", "Te", "Cd", "Te", "Cd", "Te", "Cd", "Zn", "Zn", "Zn", "Te", "Te", "Te", "Cd", "Cd", "Te", "Cd", "Te", "Te", "Te", "Te", "Zn", "Te", "Sc", "Sc", "Sc", "Sc", "Sc", "Sc", "Sc", "Sc", "Sc", "Sc", "Sc", "Sc", "Si", "Si", "Si", "Si", "Si", "Si", "Si", "Si", "Si", "Si", "Si", "Si", "Sc", "Sc", "Sc", "Sc", "Sc", "Sc", "Sc", "Sc", "Sc", "Sc", "Sc", "Sc", "Si", "Si", "Si", "Si", "Si", "Si"], "cartesian_positions_angstrom": [[0.903, 1.585, -16.755], [3.128, 4.759, -16.733], [-2.828, 8.994, -16.726], [-2.077, 3.693, -16.726], [0.164, 6.889, -16.715], [-5.039, 5.833, -16.704], [-3.196, 11.673, -16.202], [-0.199, 9.527, -16.168], [-5.441, 8.487, -16.148], [-2.444, 6.353, -16.147], [0.537, 4.225, -16.137], [2.757, 7.428, -16.121], [-1.962, 3.702, -14.048], [0.901, 1.514, -14.039], [0.223, 6.755, -14.016], [-2.879, 9.122, -13.996], [3.165, 4.799, -13.98], [-5.173, 5.812, -13.922], [-3.234, 11.691, -13.574], [-0.196, 9.484, -13.197], [-2.42, 6.347, -13.134], [-5.53, 8.546, -12.942], [2.811, 7.447, -12.926], [0.033, 5.032, -10.238], [-4.469, 11.441, -10.101], [-4.512, 5.126, -10.066], [-2.253, 3.6, -9.608], [2.257, 3.515, -9.597], [-2.243, 9.97, -9.468], [-4.485, 6.384, -7.788], [-2.216, 7.792, -7.798], [-8.981, 6.339, -7.824], [-6.736, 7.819, -7.792], [0.015, 6.289, -7.894], [2.208, 7.841, -7.84], [-4.468, 4.912, -5.585], [-2.234, 9.564, -5.585], [-4.468, 11.288, -5.585], [2.234, 3.188, -5.585], [0.0, 4.912, -5.585], [-2.234, 3.188, -5.585], [-4.468, 6.376, -3.351], [-2.234, 7.841, -3.351], [-8.936, 6.376, -3.351], [-6.702, 7.841, -3.351], [0.0, 6.376, -3.351], [2.234, 7.841, -3.351], [-4.468, 4.912, -1.117], [-2.234, 9.564, -1.117], [-4.468, 11.288, -1.117], [2.234, 3.188, -1.117], [0.0, 4.912, -1.117], [-2.234, 3.188, -1.117], [-4.468, 6.376, 1.117], [-2.234, 7.841, 1.117], [-8.936, 6.376, 1.117], [-6.702, 7.841, 1.117], [0.0, 6.376, 1.117], [2.234, 7.841, 1.117], [-4.468, 4.912, 3.351], [-2.234, 9.564, 3.351], [-4.468, 11.288, 3.351], [2.234, 3.188, 3.351], [0.0, 4.912, 3.351], [-2.234, 3.188, 3.351], [-4.468, 6.376, 5.585], [-2.234, 7.841, 5.585], [-8.936, 6.376, 5.585], [-6.702, 7.841, 5.585], [0.0, 6.376, 5.585], [2.234, 7.841, 5.585], [-4.452, 4.882, 7.733], [-2.259, 9.537, 7.885], [-4.47, 11.316, 7.833], [2.298, 3.133, 7.885], [0.01, 4.826, 7.722], [-2.243, 3.086, 7.899], [-0.067, 6.556, 9.707], [-4.216, 6.467, 9.867], [-0.049, 0.037, 10.093], [-6.62, 7.743, 10.118], [2.181, 7.878, 10.258], [-2.143, 8.041, 10.25], [-3.385, 4.331, 11.268], [-0.395, 4.591, 11.601], [-4.232, 11.077, 12.111], [2.092, 3.301, 12.163], [-4.941, 5.449, 14.273], [-1.956, 3.316, 14.266], [0.336, 6.502, 14.215], [-2.717, 8.58, 14.268], [-5.757, 10.809, 14.304], [-7.93, 7.556, 14.359], [-3.137, 11.265, 15.097], [0.695, 3.836, 15.202], [-0.117, 9.157, 15.233], [-5.325, 8.117, 15.226], [-2.303, 5.969, 15.254], [2.894, 7.056, 15.27], [-5.678, 10.772, 17.242], [0.283, 6.517, 17.316], [-4.93, 5.448, 17.322], [-2.701, 8.628, 17.314], [-1.95, 3.323, 17.334], [-7.916, 7.581, 17.347], [-3.074, 11.287, 17.868], [0.656, 3.868, 17.911], [-0.095, 9.167, 17.906], [-2.319, 5.979, 17.916], [-5.304, 8.109, 17.914], [2.886, 7.043, 17.938], [-0.83, 4.92, 19.518], [1.393, 8.111, 19.518], [-3.814, 7.043, 19.509], [-1.583, 10.233, 19.496], [-6.794, 9.174, 19.509], [-4.552, 12.353, 19.507], [-3.444, 4.384, 20.115], [-1.206, 7.579, 20.116], [-6.417, 6.511, 20.112], [-4.188, 9.703, 20.104], [-0.465, 2.262, 20.122], [1.776, 5.451, 20.124], [-0.834, 4.919, 22.287], [1.405, 8.104, 22.277], [-3.804, 7.04, 22.282], [-1.587, 10.239, 22.272], [-6.793, 9.174, 22.274], [-4.556, 12.357, 22.285], [-3.45, 4.376, 22.886], [-1.193, 7.586, 22.885], [-6.415, 6.519, 22.891], [-4.189, 9.7, 22.877], [-0.461, 2.257, 22.893], [1.773, 5.454, 22.897]]}}, {"contact_face": "(110)", "contact_strains_percent": [-0.1, -2.8], "area_angstrom2": 57.0, "formula": "Cd12Sc23Si18Te29Zn11", "electron_barrier_eV": 0.32, "hole_barrier_eV": 1.15, "interface_energy_J_per_m2": 0.09, "rough_electron_barriers_at_the_semiconductors_upper_and_lower_faces_from_the_field_in_its_middle_eV": [-0.23, 0.88], "k_mesh": [4, 4, 1], "largest_force_eV_per_angstrom": 0.038, "relaxation_settled": true, "thickest_mixed_layer_angstrom": 0.3, "contact_atoms": 41, "contact_atoms_over_3.6_angstrom_from_the_semiconductors": 30, "structure_from_the_learned_potential": {"lattice_angstrom": [[0.0, 6.376, 0.0], [-8.936, 0.0, 0.0], [2.512, -0.797, 43.385]], "species": ["Si", "Si", "Si", "Si", "Si", "Si", "Sc", "Sc", "Sc", "Sc", "Te", "Te", "Te", "Sc", "Te", "Te", "Cd", "Te", "Cd", "Zn", "Te", "Zn", "Te", "Te", "Cd", "Te", "Cd", "Zn", "Te", "Zn", "Te", "Te", "Cd", "Te", "Cd", "Zn", "Te", "Zn", "Te", "Te", "Cd", "Te", "Cd", "Zn", "Te", "Zn", "Te", "Te", "Cd", "Te", "Cd", "Zn", "Te", "Te", "Zn", "Cd", "Cd", "Te", "Te", "Zn", "Te", "Te", "Te", "Sc", "Sc", "Sc", "Sc", "Sc", "Sc", "Si", "Si", "Si", "Si", "Si", "Si", "Sc", "Sc", "Sc", "Sc", "Sc", "Sc", "Si", "Si", "Si", "Si", "Si", "Si", "Sc", "Sc", "Sc", "Sc", "Sc", "Sc"], "cartesian_positions_angstrom": [[-2.362, 5.557, -16.978], [-5.453, 3.446, -16.952], [-8.369, 1.318, -16.942], [-3.154, 3.388, -16.32], [-6.069, 1.242, -16.294], [-0.105, 5.525, -16.161], [-1.672, 1.331, -15.385], [-4.551, 5.568, -15.385], [-7.737, 3.253, -15.107], [-4.695, 2.344, -14.126], [-1.088, 3.227, -13.33], [-6.192, 4.787, -13.33], [-2.949, 0.143, -13.158], [-0.007, 5.888, -12.977], [-6.892, 1.534, -12.421], [-8.907, 5.069, -10.115], [-6.731, 3.192, -10.051], [-4.554, 4.97, -10.026], [-2.256, 3.548, -9.658], [-4.507, -0.049, -7.82], [-6.699, 1.483, -7.815], [-8.902, 0.043, -7.803], [-2.243, 1.44, -7.838], [-4.468, 4.912, -5.585], [-6.702, 3.188, -5.585], [-8.936, 4.912, -5.585], [-2.234, 3.188, -5.585], [-4.468, 0.0, -3.351], [-6.702, 1.464, -3.351], [-8.936, 0.0, -3.351], [-2.234, 1.464, -3.351], [-4.468, 4.912, -1.117], [-6.702, 3.188, -1.117], [-8.936, 4.912, -1.117], [-2.234, 3.188, -1.117], [-4.468, 0.0, 1.117], [-6.702, 1.464, 1.117], [-8.936, 0.0, 1.117], [-2.234, 1.464, 1.117], [-4.468, 4.912, 3.351], [-6.702, 3.188, 3.351], [-8.936, 4.912, 3.351], [-2.234, 3.188, 3.351], [-4.468, 0.0, 5.585], [-6.702, 1.464, 5.585], [-8.936, 0.0, 5.585], [-2.234, 1.464, 5.585], [-4.478, 4.924, 7.848], [-6.692, 3.184, 7.784], [-8.931, 4.916, 7.822], [-2.242, 3.208, 7.768], [-0.016, 0.047, 10.001], [-2.268, 1.448, 10.009], [-6.7, 1.468, 10.061], [-4.481, 6.325, 10.113], [-6.601, 3.616, 11.781], [-2.346, 3.533, 11.777], [-0.041, 5.012, 12.231], [-4.448, 5.142, 12.479], [-0.788, 6.143, 14.691], [-4.181, 1.348, 15.729], [-1.173, 3.355, 15.732], [-7.007, 5.474, 15.738], [-2.574, 5.604, 16.887], [-8.652, 1.204, 16.912], [-5.623, 3.398, 17.01], [-8.608, 4.468, 17.992], [-5.623, 0.254, 18.006], [-2.662, 2.382, 18.012], [-4.186, 4.604, 18.942], [-7.217, 2.429, 18.951], [-1.24, 0.334, 18.971], [-7.852, 0.199, 19.59], [-1.883, 4.473, 19.595], [-4.877, 2.356, 19.598], [-6.424, 4.53, 20.617], [-3.449, 0.294, 20.631], [-0.471, 2.408, 20.633], [-3.479, 3.543, 21.651], [-0.501, 5.666, 21.656], [-6.462, 1.412, 21.648], [-2.057, 1.487, 22.716], [-8.013, 3.612, 22.71], [-5.036, 5.732, 22.703], [-8.667, 1.376, 23.306], [-5.693, 3.5, 23.308], [-2.716, 5.626, 23.306], [-7.231, 5.703, 24.361], [-4.279, 1.441, 24.346], [-1.303, 3.574, 24.357], [-4.33, 4.718, 25.384], [-1.33, 0.467, 25.384], [-7.287, 2.589, 25.38]]}, "structure_relaxed_in_r2scan": {"lattice_angstrom": [[0.0, 6.376, 0.0], [-8.936, 0.0, 0.0], [2.522, -0.798, 43.422]], "species": ["Si", "Si", "Si", "Si", "Si", "Si", "Sc", "Sc", "Sc", "Sc", "Te", "Te", "Te", "Sc", "Te", "Te", "Cd", "Te", "Cd", "Zn", "Te", "Zn", "Te", "Te", "Cd", "Te", "Cd", "Zn", "Te", "Zn", "Te", "Te", "Cd", "Te", "Cd", "Zn", "Te", "Zn", "Te", "Te", "Cd", "Te", "Cd", "Zn", "Te", "Zn", "Te", "Te", "Cd", "Te", "Cd", "Zn", "Te", "Te", "Zn", "Cd", "Cd", "Te", "Te", "Zn", "Te", "Te", "Te", "Sc", "Sc", "Sc", "Sc", "Sc", "Sc", "Si", "Si", "Si", "Si", "Si", "Si", "Sc", "Sc", "Sc", "Sc", "Sc", "Sc", "Si", "Si", "Si", "Si", "Si", "Si", "Sc", "Sc", "Sc", "Sc", "Sc", "Sc"], "cartesian_positions_angstrom": [[-2.365, 5.571, -17.022], [-5.463, 3.459, -16.999], [-8.383, 1.312, -16.987], [-3.159, 3.391, -16.336], [-6.08, 1.249, -16.327], [-0.136, 5.527, -16.136], [-1.689, 1.332, -15.399], [-4.538, 5.557, -15.4], [-7.708, 3.262, -15.144], [-4.729, 2.313, -14.184], [-1.024, 3.18, -13.311], [-6.189, 4.819, -13.367], [-2.908, 0.099, -13.17], [0.016, 5.895, -13.029], [-6.85, 1.549, -12.344], [-8.918, 5.067, -10.097], [-6.752, 3.213, -10.031], [-4.566, 4.972, -10.042], [-2.265, 3.557, -9.657], [-4.506, -0.054, -7.839], [-6.693, 1.482, -7.796], [-8.9, 0.053, -7.816], [-2.244, 1.447, -7.83], [-4.468, 4.912, -5.585], [-6.702, 3.188, -5.585], [-8.936, 4.912, -5.585], [-2.234, 3.188, -5.585], [-4.468, 0.0, -3.351], [-6.702, 1.464, -3.351], [-8.936, 0.0, -3.351], [-2.234, 1.464, -3.351], [-4.468, 4.912, -1.117], [-6.702, 3.188, -1.117], [-8.936, 4.912, -1.117], [-2.234, 3.188, -1.117], [-4.468, 0.0, 1.117], [-6.702, 1.464, 1.117], [-8.936, 0.0, 1.117], [-2.234, 1.464, 1.117], [-4.468, 4.912, 3.351], [-6.702, 3.188, 3.351], [-8.936, 4.912, 3.351], [-2.234, 3.188, 3.351], [-4.468, 0.0, 5.585], [-6.702, 1.464, 5.585], [-8.936, 0.0, 5.585], [-2.234, 1.464, 5.585], [-4.478, 4.92, 7.836], [-6.698, 3.182, 7.796], [-8.935, 4.915, 7.819], [-2.246, 3.2, 7.787], [-0.02, 0.032, 10.024], [-2.271, 1.447, 10.032], [-6.693, 1.452, 10.057], [-4.475, 6.299, 10.124], [-6.634, 3.594, 11.795], [-2.327, 3.511, 11.844], [-0.041, 5.013, 12.254], [-4.462, 5.1, 12.474], [-0.745, 6.086, 14.767], [-4.165, 1.359, 15.732], [-1.171, 3.344, 15.705], [-6.99, 5.495, 15.73], [-2.593, 5.598, 16.908], [-8.631, 1.21, 16.936], [-5.614, 3.396, 17.024], [-8.624, 4.493, 17.967], [-5.633, 0.276, 17.999], [-2.664, 2.408, 18.004], [-4.203, 4.612, 18.948], [-7.226, 2.449, 18.948], [-1.249, 0.338, 18.965], [-7.847, 0.201, 19.576], [-1.878, 4.472, 19.58], [-4.867, 2.352, 19.59], [-6.417, 4.525, 20.613], [-3.437, 0.285, 20.632], [-0.464, 2.398, 20.624], [-3.486, 3.568, 21.652], [-0.515, 5.685, 21.656], [-6.476, 1.431, 21.648], [-2.067, 1.499, 22.702], [-8.024, 3.618, 22.69], [-5.047, 5.744, 22.688], [-8.669, 1.379, 23.306], [-5.691, 3.502, 23.314], [-2.714, 5.633, 23.314], [-7.241, 5.701, 24.338], [-4.277, 1.437, 24.337], [-1.292, 3.573, 24.356], [-4.333, 4.721, 25.376], [-1.331, 0.477, 25.396], [-7.285, 2.598, 25.367]]}}, {"contact_face": "(110)", "contact_strains_percent": [6.3, 2.9], "area_angstrom2": 85.5, "formula": "Cd20Sc33Si24Te45Zn19", "electron_barrier_eV": 0.46, "hole_barrier_eV": 1.02, "interface_energy_J_per_m2": -0.03, "rough_electron_barriers_at_the_semiconductors_upper_and_lower_faces_from_the_field_in_its_middle_eV": [0.74, 0.18], "k_mesh": [4, 2, 1], "largest_force_eV_per_angstrom": 0.067, "relaxation_settled": true, "thickest_mixed_layer_angstrom": 2.7, "contact_atoms": 57, "contact_atoms_over_3.6_angstrom_from_the_semiconductors": 40, "structure_from_the_learned_potential": {"lattice_angstrom": [[4.468, 6.376, 0.0], [-8.936, 6.376, 0.0], [3.389, -0.445, 44.524]], "species": ["Si", "Si", "Si", "Si", "Si", "Si", "Si", "Si", "Sc", "Sc", "Sc", "Sc", "Sc", "Sc", "Sc", "Sc", "Te", "Te", "Zn", "Cd", "Cd", "Te", "Te", "Te", "Sc", "Zn", "Te", "Te", "Zn", "Te", "Cd", "Te", "Cd", "Cd", "Te", "Zn", "Te", "Zn", "Te", "Zn", "Te", "Te", "Cd", "Te", "Cd", "Te", "Cd", "Zn", "Te", "Zn", "Te", "Zn", "Te", "Te", "Cd", "Te", "Cd", "Te", "Cd", "Zn", "Te", "Zn", "Te", "Zn", "Te", "Te", "Cd", "Te", "Cd", "Te", "Cd", "Zn", "Te", "Zn", "Te", "Zn", "Te", "Te", "Cd", "Te", "Cd", "Te", "Cd", "Te", "Te", "Zn", "Zn", "Zn", "Te", "Cd", "Cd", "Cd", "Te", "Te", "Te", "Te", "Te", "Zn", "Te", "Te", "Te", "Sc", "Sc", "Sc", "Sc", "Sc", "Sc", "Sc", "Sc", "Si", "Si", "Si", "Si", "Si", "Si", "Si", "Si", "Sc", "Sc", "Sc", "Sc", "Sc", "Sc", "Sc", "Sc", "Si", "Si", "Si", "Si", "Si", "Si", "Si", "Si", "Sc", "Sc", "Sc", "Sc", "Sc", "Sc", "Sc", "Sc"], "cartesian_positions_angstrom": [[1.649, 8.181, -18.979], [-5.049, 8.224, -18.982], [-2.882, 11.403, -18.968], [-0.608, 5.03, -18.952], [-4.975, 5.724, -18.378], [-2.739, 8.913, -18.359], [1.746, 5.728, -18.33], [-0.528, 2.521, -18.284], [-2.85, 4.11, -17.508], [-7.229, 7.457, -17.503], [-0.516, 7.476, -17.47], [-5.058, 10.512, -17.412], [-1.751, 10.656, -16.464], [-3.947, 7.299, -16.464], [0.53, 4.242, -16.417], [2.7, 7.281, -16.321], [-1.695, 5.799, -15.416], [-8.338, 5.99, -15.289], [-3.586, 2.666, -15.042], [-6.039, 8.93, -14.931], [-2.876, 9.007, -14.304], [-4.954, 4.713, -14.016], [1.794, 5.248, -14.026], [-1.651, 2.418, -12.899], [-0.694, 5.197, -12.709], [0.148, 0.398, -12.507], [-6.456, 7.961, -12.257], [-2.216, 7.568, -11.988], [-4.516, 6.282, -11.865], [-4.472, 11.495, -10.294], [-2.192, 3.076, -10.103], [0.018, 4.91, -9.968], [-2.379, 9.596, -9.986], [-6.617, 9.673, -10.012], [-4.485, 4.716, -9.82], [-4.483, 6.374, -7.74], [-2.283, 7.839, -7.795], [-8.905, 6.36, -7.858], [-6.682, 7.86, -7.846], [-0.032, 6.419, -7.756], [2.244, 7.807, -7.861], [-4.468, 4.912, -5.585], [-2.234, 9.564, -5.585], [-4.468, 11.288, -5.585], [2.234, 3.188, -5.585], [0.0, 4.912, -5.585], [-2.234, 3.188, -5.585], [-4.468, 6.376, -3.351], [-2.234, 7.841, -3.351], [-8.936, 6.376, -3.351], [-6.702, 7.841, -3.351], [0.0, 6.376, -3.351], [2.234, 7.841, -3.351], [-4.468, 4.912, -1.117], [-2.234, 9.564, -1.117], [-4.468, 11.288, -1.117], [2.234, 3.188, -1.117], [0.0, 4.912, -1.117], [-2.234, 3.188, -1.117], [-4.468, 6.376, 1.117], [-2.234, 7.841, 1.117], [-8.936, 6.376, 1.117], [-6.702, 7.841, 1.117], [0.0, 6.376, 1.117], [2.234, 7.841, 1.117], [-4.468, 4.912, 3.351], [-2.234, 9.564, 3.351], [-4.468, 11.288, 3.351], [2.234, 3.188, 3.351], [0.0, 4.912, 3.351], [-2.234, 3.188, 3.351], [-4.468, 6.376, 5.585], [-2.234, 7.841, 5.585], [-8.936, 6.376, 5.585], [-6.702, 7.841, 5.585], [0.0, 6.376, 5.585], [2.234, 7.841, 5.585], [-4.468, 4.91, 7.78], [-2.241, 9.583, 7.78], [-4.488, 11.283, 7.84], [2.223, 3.15, 7.853], [0.023, 4.935, 7.83], [-2.205, 3.214, 7.788], [-2.251, 7.824, 9.989], [2.261, 7.862, 10.02], [-4.465, 6.331, 10.027], [0.021, 6.402, 10.066], [4.429, 6.347, 10.1], [-6.733, 7.79, 10.112], [-2.223, 9.938, 11.757], [-2.075, 3.458, 11.975], [2.05, 3.424, 12.033], [-4.393, 4.957, 12.223], [-4.569, 11.302, 12.376], [0.013, 5.25, 12.408], [-1.1, 2.061, 14.495], [-6.542, 6.341, 14.668], [-4.784, 12.252, 15.155], [2.208, 3.346, 15.338], [-0.432, 9.178, 15.504], [-2.609, 6.007, 15.514], [-0.405, 4.317, 16.395], [-4.864, 7.594, 16.556], [1.764, 7.657, 16.578], [-2.545, 10.831, 16.612], [0.743, 1.244, 17.317], [-1.527, 7.614, 17.653], [-3.754, 4.448, 17.659], [3.063, 4.554, 17.661], [0.619, 6.018, 18.442], [-1.583, 2.93, 18.479], [-3.786, 9.266, 18.5], [-6.021, 6.108, 18.534], [0.761, 3.59, 19.017], [3.058, 6.895, 19.057], [-3.726, 6.824, 19.16], [-1.478, 9.998, 19.172], [-1.548, 5.255, 20.069], [-6.032, 8.458, 20.025], [0.697, 8.439, 20.048], [-3.767, 11.68, 20.034], [-0.436, 2.123, 21.092], [-4.921, 5.293, 21.129], [1.792, 5.283, 21.042], [-2.684, 8.474, 21.127], [-7.205, 6.932, 22.053], [-2.731, 3.721, 22.058], [-4.974, 10.111, 22.028], [-0.494, 6.911, 22.05], [-4.899, 7.673, 22.636], [-0.408, 4.474, 22.624], [-2.671, 10.851, 22.63], [1.818, 7.646, 22.608], [-2.718, 6.099, 23.574], [1.766, 2.924, 23.588], [-0.475, 9.288, 23.566], [3.983, 6.086, 23.572], [-1.62, 2.916, 24.628], [-6.088, 6.117, 24.635], [0.633, 6.12, 24.636], [-3.855, 9.312, 24.646]]}, "structure_relaxed_in_r2scan": {"lattice_angstrom": [[4.468, 6.376, 0.0], [-8.936, 6.376, 0.0], [3.335, -0.426, 44.606]], "species": ["Si", "Si", "Si", "Si", "Si", "Si", "Si", "Si", "Sc", "Sc", "Sc", "Sc", "Sc", "Sc", "Sc", "Sc", "Te", "Te", "Zn", "Cd", "Cd", "Te", "Te", "Te", "Sc", "Zn", "Te", "Te", "Zn", "Te", "Cd", "Te", "Cd", "Cd", "Te", "Zn", "Te", "Zn", "Te", "Zn", "Te", "Te", "Cd", "Te", "Cd", "Te", "Cd", "Zn", "Te", "Zn", "Te", "Zn", "Te", "Te", "Cd", "Te", "Cd", "Te", "Cd", "Zn", "Te", "Zn", "Te", "Zn", "Te", "Te", "Cd", "Te", "Cd", "Te", "Cd", "Zn", "Te", "Zn", "Te", "Zn", "Te", "Te", "Cd", "Te", "Cd", "Te", "Cd", "Te", "Te", "Zn", "Zn", "Zn", "Te", "Cd", "Cd", "Cd", "Te", "Te", "Te", "Te", "Te", "Zn", "Te", "Te", "Te", "Sc", "Sc", "Sc", "Sc", "Sc", "Sc", "Sc", "Sc", "Si", "Si", "Si", "Si", "Si", "Si", "Si", "Si", "Sc", "Sc", "Sc", "Sc", "Sc", "Sc", "Sc", "Sc", "Si", "Si", "Si", "Si", "Si", "Si", "Si", "Si", "Sc", "Sc", "Sc", "Sc", "Sc", "Sc", "Sc", "Sc"], "cartesian_positions_angstrom": [[1.641, 8.197, -18.977], [-5.06, 8.234, -18.993], [-2.881, 11.452, -18.974], [-0.626, 5.049, -18.97], [-4.968, 5.728, -18.368], [-2.705, 8.899, -18.35], [1.759, 5.716, -18.324], [-0.502, 2.52, -18.282], [-2.828, 4.131, -17.542], [-7.225, 7.474, -17.497], [-0.532, 7.447, -17.477], [-5.026, 10.532, -17.441], [-1.773, 10.658, -16.48], [-3.935, 7.362, -16.507], [0.516, 4.261, -16.429], [2.706, 7.322, -16.371], [-1.739, 5.791, -15.392], [-8.366, 6.001, -15.284], [-3.602, 2.674, -15.058], [-6.017, 8.955, -14.94], [-2.95, 9.025, -14.258], [-5.024, 4.595, -13.943], [1.759, 5.201, -13.979], [-1.672, 2.379, -12.87], [-0.722, 5.158, -12.719], [0.17, 0.401, -12.57], [-6.438, 7.945, -12.258], [-2.196, 7.529, -11.968], [-4.502, 6.257, -11.884], [-4.454, 11.487, -10.294], [-2.18, 3.09, -10.106], [0.035, 4.897, -9.949], [-2.378, 9.583, -10.005], [-6.603, 9.663, -10.043], [-4.486, 4.711, -9.801], [-4.487, 6.376, -7.753], [-2.282, 7.839, -7.786], [-8.896, 6.354, -7.878], [-6.678, 7.869, -7.845], [-0.028, 6.421, -7.768], [2.252, 7.808, -7.85], [-4.468, 4.912, -5.585], [-2.234, 9.564, -5.585], [-4.468, 11.288, -5.585], [2.234, 3.188, -5.585], [0.0, 4.912, -5.585], [-2.234, 3.188, -5.585], [-4.468, 6.376, -3.351], [-2.234, 7.841, -3.351], [-8.936, 6.376, -3.351], [-6.702, 7.841, -3.351], [0.0, 6.376, -3.351], [2.234, 7.841, -3.351], [-4.468, 4.912, -1.117], [-2.234, 9.564, -1.117], [-4.468, 11.288, -1.117], [2.234, 3.188, -1.117], [0.0, 4.912, -1.117], [-2.234, 3.188, -1.117], [-4.468, 6.376, 1.117], [-2.234, 7.841, 1.117], [-8.936, 6.376, 1.117], [-6.702, 7.841, 1.117], [0.0, 6.376, 1.117], [2.234, 7.841, 1.117], [-4.468, 4.912, 3.351], [-2.234, 9.564, 3.351], [-4.468, 11.288, 3.351], [2.234, 3.188, 3.351], [0.0, 4.912, 3.351], [-2.234, 3.188, 3.351], [-4.468, 6.376, 5.585], [-2.234, 7.841, 5.585], [-8.936, 6.376, 5.585], [-6.702, 7.841, 5.585], [0.0, 6.376, 5.585], [2.234, 7.841, 5.585], [-4.466, 4.907, 7.765], [-2.243, 9.583, 7.794], [-4.483, 11.282, 7.809], [2.229, 3.152, 7.861], [0.027, 4.927, 7.807], [-2.207, 3.215, 7.803], [-2.244, 7.819, 9.979], [2.282, 7.856, 10.01], [-4.456, 6.32, 10.02], [0.034, 6.407, 10.039], [4.449, 6.335, 10.079], [-6.72, 7.791, 10.091], [-2.191, 9.923, 11.766], [-2.072, 3.45, 11.979], [2.067, 3.435, 12.001], [-4.377, 4.967, 12.217], [-4.54, 11.289, 12.312], [0.022, 5.246, 12.357], [-1.061, 2.026, 14.506], [-6.594, 6.407, 14.706], [-4.814, 12.222, 15.224], [2.291, 3.449, 15.248], [-0.456, 9.162, 15.461], [-2.586, 6.001, 15.481], [-0.393, 4.298, 16.41], [-4.832, 7.565, 16.563], [1.754, 7.675, 16.58], [-2.511, 10.829, 16.628], [0.75, 1.249, 17.321], [-1.519, 7.604, 17.652], [-3.753, 4.438, 17.623], [3.062, 4.511, 17.642], [0.642, 6.018, 18.435], [-1.602, 2.925, 18.462], [-3.782, 9.268, 18.492], [-6.03, 6.119, 18.533], [0.8, 3.565, 19.021], [3.073, 6.836, 19.043], [-3.698, 6.788, 19.171], [-1.441, 9.963, 19.181], [-1.523, 5.231, 20.07], [-5.997, 8.442, 20.047], [0.719, 8.409, 20.053], [-3.739, 11.651, 20.053], [-0.46, 2.116, 21.07], [-4.947, 5.296, 21.138], [1.782, 5.289, 21.046], [-2.7, 8.48, 21.126], [-7.247, 6.953, 22.072], [-2.769, 3.738, 22.082], [-5.009, 10.133, 22.059], [-0.538, 6.932, 22.065], [-4.899, 7.66, 22.69], [-0.406, 4.456, 22.665], [-2.663, 10.845, 22.692], [1.821, 7.639, 22.658], [-2.727, 6.103, 23.646], [1.742, 2.92, 23.656], [-0.49, 9.295, 23.65], [3.978, 6.1, 23.648], [-1.674, 2.949, 24.69], [-6.139, 6.156, 24.697], [0.575, 6.148, 24.689], [-3.911, 9.341, 24.705]]}}], "notes_on_the_results": {"notes": ["in cells 1, 2 and 3 the two interfaces together are rich in the semiconductor's anions, as the search could choose among a face's endings and add atoms; a real contact with fewer to draw on could have another barrier", "at electron barriers under 0.16 eV the Fermi level is inside r²SCAN's own conduction band, whose electrons may hold the barrier up", "in 1 of its 3 cells the two crystals have mixed, so the interface isn't abrupt: the barrier there is that of the mixed layer found, and not of the contact's own crystal and face, and the interface energy includes the heat of that reaction, as far as this thin cell and short search let it go", "the search could add or remove atoms at the chemical potentials given, as if from a reservoir, and the interface energy includes what that gained; had the two crystals been their only source, with pure elements left over or the alloy's proportions shifted, the same cells would give 1.14 J/m², or less if those elements reacted in turn"]}, "run_times": ["structure search with the learned potential PET-MAD, 5 runs (93 to 141 atoms): 536 to 865 s each on 16 vCPUs (AMD EPYC).", "r²SCAN relaxation in our DFT code, 3 runs (93 to 141 atoms): 113 to 268 s each on 16 vCPUs (AMD EPYC, Intel Xeon).", "r²SCAN single point in our DFT code (135 atoms): 630 s on 16 vCPUs (AMD EPYC).", "r²SCAN single point in our DFT code, 2 runs (93 to 141 atoms): 122 to 443 s each on 16 vCPUs (AMD EPYC, Intel Xeon)."]}